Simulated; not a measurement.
{"formula": "MgGeO3", "space_group": "C2/c", "property": "point defect", "of": {"defect": "N on O's site", "site": ["O", "8f", 0.1389, 0.4302, 0.5981]}, "method": {"name": "HSE06 supercell at one k-point, with the atoms held where r²SCAN left them after a search in PBEsol, and corrected for its size", "program": "VASP 6.6.1, with our DFT code for the band gap and the permittivities, and pydefect 0.10.1 for the correction", "known_error": "Only two deep acceptors' levels were checked, which were 0.06 and 0.13 eV deeper than measured."}, "notes": ["Only the nearest neighbours are listed, so longer bonds may be left out.", "The remaining notes are on the crystal's structure and ground state.", "The gap in r²SCAN is typically 20 to 30% too narrow, by our tests."], "caution": "Some of these results are doubtful; see the notes after them.", "values": {"host_band_gap_eV": 4.59, "stable_charges": [1, 0, -1], "transition_levels": [{"charges": "+1/0", "above_valence_band_eV": 1.18, "below_conduction_band_eV": 3.41}, {"charges": "0/-1", "above_valence_band_eV": 2.15, "below_conduction_band_eV": 2.44}]}, "structure": {"cell": {"a": 9.604, "b": 8.931, "c": 5.163, "beta": 100.84}, "sites": [["Mg", "4e", 0, 0.0926, 0.25], ["Mg", "4e", 0, 0.7305, 0.25], ["Ge", "8f", 0.1997, 0.4052, 0.29], ["O", "8f", 0.116, 0.0904, 0.6309], ["O", "8f", 0.1172, 0.2566, 0.1182], ["O", "8f", 0.1389, 0.4302, 0.5981]], "relaxed_in": "r²SCAN", "starting_structure": "a measured one from the Crystallography Open Database"}, "ground_state": {"method": "r²SCAN", "program": "our DFT code", "energy_above_hull_meV_per_atom": 0, "magnetic_order": "none"}, "notes_on_the_results": {"notes": ["Charges from +3 to −1 were calculated, in a supercell of 80 atoms whose images lie 10.0 Å apart. There, at one mean-value k-point, away from Γ, VASP relaxed 17 defect structures with PBEsol, and then, with r²SCAN, the best at each charge that the defect held. A relaxation stops, often at its first step in the second functional, once it is predicted to gain under 4 meV more in the first or 8 meV in the second, and that gain is counted. One that runs out of steps may have up to 50 meV left. The size correction (after Kumagai and Oba) uses a static permittivity of 7.5 to 9.0 by axis. Of three sites it is on the one that is lowest at a charge of −1, by 1.12 and 1.38 eV in PBEsol. Its other charges were started only there, and on another site its levels may differ.", "VASP then ran HSE06 on five of the defect's structures and on the perfect cell, with the atoms held. Those are the states that were stable in r²SCAN or might become so, and the hybrid hasn't tested any other charge. The valence-band top is the perfect cell's highest level, moved by r²SCAN's step from its k-point to the true top, and the gap of 4.6 eV is HSE06's by our DFT code.", "As the Fermi level rises through the gap, the defect's charge goes from +1 to 0, then −1. (+1/0) lies 1.18 eV above the valence-band top and 3.41 eV below the conduction-band bottom. (0/−1) lies 2.15 eV above the valence-band top and 2.44 eV below the conduction-band bottom.", "Counting from the valence-band top, the study from r²SCAN's energies, in the same gap, has (+1/0) at 0.92 eV; (0/−1) at 2.23 eV.", "At a charge of −1, it has 2 Ge at 1.78 Å and 1 Mg at 2.08 Å, where O had 2 Ge at 1.81 Å and 1 Mg at 2.20 Å. At a charge of 0, with one unpaired electron and 80% of the atoms' spin on one N, it has 2 Ge at 1.88 Å and 1 Mg at 2.18 Å, where O had 2 Ge at 1.81 Å and 1 Mg at 2.20 Å. At a charge of +1, it has 1 O at 1.52 Å, 2 Ge at 1.94 Å and 1 Mg at 2.26 Å, where O had 2 Ge at 1.81 Å and 1 Mg at 2.20 Å, and lies 0.5 Å off the site, and one O atom has moved 1.0 Å towards the defect's site.", "At a charge of +2, HSE06 leaves a force of 1.2 eV/Å, net of any in the perfect cell, on an atom of a localised state that misses being stable by 0.10 eV, so that state might gain up to some tenths of an eV by relaxing.", "HSE06 often makes so wide a gap too narrow, by a few tenths of an eV or, in the widest, by over 2 eV, so levels may lie further from one edge or both than is given, and one just inside the true gap may be missed."]}, "run_times": {"this_property": ["Our DFT code, r²SCAN single point (20 atoms, 48 k-points): 9 s on 4 vCPUs (AMD EPYC).", "Our DFT code, HSE06 single point with band energies (20 atoms, 30 k-points, bands at 1 k-point): 48 s on 16 vCPUs (AMD EPYC).", "Our DFT code, r²SCAN single point with band energies (20 atoms, 90 k-points, bands at 4 k-points): 15 s on 4 vCPUs (AMD EPYC).", "Our DFT code, r²SCAN DFPT Γ-point phonons, permittivity and Born charges with their ground state (20 atoms, 48 k-points, further k-points of its own for the field's response): 42 s on 16 vCPUs (AMD EPYC).", "pydefect, finite-size charge corrections, 22 runs: 2 to 4 s each on 4 vCPUs, summing to 55 s.", "Its runs, timed or not, include those on the perfect crystal, and the semilocal search for the defect's structures."]}}